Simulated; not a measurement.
{"formula": "Bi2Ti2O7", "space_group": "Ima2", "property": "refractive index and optical absorption", "method": {"name": "r²SCAN with spin–orbit coupling, by independent particles, with the shift that would give HSE06's gap without the coupling, and without excitons, local fields or phonons", "program": "dft", "known_error": "In our tests it missed 15 measured gaps of compounds of Tl, Pb or Bi by 0.4 eV on average, mostly too low, and eight refractive indices were 4% too high."}, "notes": ["Each transition is smeared by 0.1 eV, which limits how well an onset is placed.", "The onsets share the error of HSE06's gap. In our tests on 25 oxides of early transition metals to which it gave 2 to 4 eV, HSE06 missed the measured gap, mostly an edge of absorption, by 0.4 eV on average, and was usually too wide.", "The remaining notes are on the crystal's structure and ground state.", "With spin–orbit coupling a gap in r²SCAN is usually too narrow, so it needn't be nearer the real one than the gap without."], "values": {"refractive_index_at_long_wavelengths": 2.45, "electronic_permittivity": 5.98, "refractive_index_at_589_nm": 2.57, "refractive_index_at_589_nm_by_polarisation": {"along a": 2.59, "along b": 2.56, "along c": 2.56}, "birefringence_at_long_wavelengths": 0.02, "birefringence_at_589_nm": 0.027, "abbe_number": 15, "onset_of_direct_absorption_at_1_per_μm_eV": 3.86, "onset_above_band_gap_eV": 0.31, "onset_of_direct_absorption_at_10_per_μm_eV": 3.95, "direct_absorption_at_589_nm_per_μm": 0, "efficiency_of_an_ideal_solar_cell_0.5_μm_thick_by_direct_absorption_percent": 0.1}, "structure": {"cell": {"a": 7.38, "b": 10.235, "c": 7.584}, "sites": [["Bi", "4a", 0, 0, 0], ["Bi", "4b", 0.25, 0.2062, 0.3333], ["Ti", "4a", 0, 0, 0.5672], ["Ti", "4b", 0.25, 0.7384, 0.8], ["O", "4b", 0.25, 0.0677, 0.5544], ["O", "4b", 0.25, 0.1322, 0.0053], ["O", "4b", 0.25, 0.6707, 0.5798], ["O", "8c", 0.0515, 0.6334, 0.891], ["O", "8c", 0.065, 0.6185, 0.2645]], "relaxed_in": "r²SCAN", "starting_structure": "a calculated one from the Alexandria database"}, "ground_state": {"method": "r²SCAN", "program": "dft", "energy_above_hull_meV_per_atom": 18, "magnetic_order": "none"}, "notes_on_the_results": {"notes": ["Every transition is moved up by 0.95 eV, which without the coupling would make the least direct gap 3.97 eV, as in HSE06. The coupling narrows r²SCAN's least direct gap by 0.10 eV, to 2.91 eV, which the shift makes 3.86 eV. It narrows r²SCAN's band gap by 0.20 eV, and the same change turns the 3.75 eV in HSE06 into 3.55 eV.", "Up to 11 eV, the mean ε₂, smoothed by 0.1 eV, has a peak of 9.1 at 5.2 eV.", "Without the coupling, by the same functional and shift, absorption would reach 1 per μm at 3.97 eV, which is 0.22 eV above its band gap of 3.75 eV; the index at 589 nm would be 2.52; the Abbe number would be 17.1; a film's efficiency would be 0.0%.", "HSE06's own gap with the coupling is 3.42 eV, where this spectrum takes 3.55.", "The remaining notes are on the crystal's structure and ground state.", "The crystal's relaxation began in space group Pna2_1 with 44 atoms in the primitive cell, and ended within 0.03 Å of the higher symmetry of space group Ima2.", "Without spin–orbit coupling, a wide gap in r²SCAN of an oxide of Bi is typically within about 10% of the measured edge of absorption."]}, "run_times": {"this_property": ["HSE06 single point with band energies (22 atoms, 3×3×3 k-mesh, bands at 7 k-points): 30 s on 16 vCPUs (AMD EPYC).", "r²SCAN+SOC single point with band energies (22 atoms, 3×3×3 k-mesh, with a search for the band edges over many further k-points): 20 s on 16 vCPUs (AMD EPYC).", "r²SCAN+SOC single point with independent-particle optics (22 atoms, 4×4×4 k-mesh, 12×12×12 k-mesh for the optics, 358 bands): 16 min on 16 vCPUs (AMD EPYC).", "r²SCAN single point with independent-particle optics (22 atoms, 4×4×4 k-mesh, 12×12×12 k-mesh for the optics, 179 bands): 1.8 min on 16 vCPUs (AMD EPYC).", "r²SCAN single point with independent-particle optics (22 atoms, 4×4×4 k-mesh, 179 bands, k·p interpolation between the k-points): 1.9 min on 4 vCPUs (AMD EPYC).", "Together these used 5.0 vCPU-hours."]}}